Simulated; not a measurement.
{"formula": "La2RhN3", "space_group": "Immm", "property": "relaxed structure and formation energy", "method": {"name": "r²SCAN", "program": "dft", "known_error": "On compounds other than oxides and halides in our tests, it missed measured formation enthalpies by 0.06 eV per atom and volumes by 1.6% on average. Its competing phases and elements may have used one too. Put on one zero, their energies agreed within 0.13 meV per atom in nine of ten, but about one magnetic run in fifty ended in another state."}, "notes": ["A learned potential took the relaxation's first steps, and DFT finished it. No distortion of lower symmetry was looked for, except any that an order of spins or orbitals brings, so the crystal may be unstable against one.", "The hull is built from a list of measured and predicted phases of these elements, in the same method. Most of those were relaxed by a learned potential and then loosely by DFT, which in a few left the potential's cell as it was.", "In our tests the cohesive energies of 22 transition metals missed by 0.4 eV per atom on average, and a compound carries its elements' errors in proportion.", "The states at the Fermi level are averaged over about 0.1 eV.", "A label such as N1 counts that element's sites, in the structure's order.", "The formation energy is relative to double hcp La, fcc Rh and N₂ molecules.", "Our list of phases has no other structure of this formula, so none was compared."], "structure": {"cell": {"a": 3.714, "b": 3.77, "c": 13.232}, "sites": [["La", "4i", 0, 0, 0.349], ["Rh", "2a", 0, 0, 0], ["N", "2d", 0.5, 0, 0.5], ["N", "4i", 0, 0, 0.1653]], "relaxed_in": "r²SCAN", "before_relaxation": {"source": "a guess, made by putting other elements into another crystal's structure, and relaxing or resizing it with learned potentials", "space_group": "Immm", "cell": {"a": 3.653, "b": 3.776, "c": 13.212}, "sites": [["La", "4i", 0, 0, 0.3487], ["Rh", "2a", 0, 0, 0], ["N", "2d", 0.5, 0, 0.5], ["N", "4i", 0, 0, 0.1647]]}}, "values": {"formation_energy_eV_per_atom": -1.102, "energy_above_hull_meV_per_atom": 0, "cohesive_energy_eV_per_atom": 5.71, "band_gap_eV": 0.0, "states_at_fermi_level_per_eV_per_atom": 0.35, "unenhanced_sommerfeld_coefficient_mJ_per_K2_per_mol_of_atoms": 0.83, "density_g_per_cm3": 7.58, "volume_Å3_per_atom": 15.44, "magnetic_order": "none", "dimensions_of_bonding": 3, "is_polar": false, "nearest_neighbours_Å": {"Rh–N": 1.89, "La–N": 2.43}, "neighbours": {"La": "7 N (1 at 2.43, 4 at 2.65 and 2 at 2.73 Å), 4 Rh at 3.32 Å and 8 La (2 at 3.71, 4 at 3.72 and 2 at 3.77 Å)", "Rh": "4 N (2 at 1.89 and 2 at 2.19 Å, the nearest two 180° apart) and 8 La at 3.32 Å", "N1": "2 Rh at 1.89 Å (180° apart) and 4 La at 2.73 Å", "N2": "1 Rh at 2.19 Å and 5 La (1 at 2.43 and 4 at 2.65 Å)"}, "shortest_distances_of_other_pairs_Å": {"Rh–Rh": 3.71}, "lowest_mixture_of_other_formulas": [{"formula": "LaN2", "space_group": "C2/c", "share_of_atoms": 0.5, "formation_energy_eV_per_atom": -1.047, "structure_is_from": "OQMD"}, {"formula": "LaN", "space_group": "I4mm", "share_of_atoms": 0.333, "formation_energy_eV_per_atom": -1.531, "structure_is_from": "our own calculations"}, {"formula": "Rh", "share_of_atoms": 0.167}], "energy_above_that_mixture_meV_per_atom": -68}, "notes_on_the_results": {"notes": ["Through its 7 N, La shares faces with 2 La, edges with 7 La and 4 Rh, and corners with 6 La and 1 Rh. Through its 4 N, Rh shares edges with 8 La, and corners with 2 La and 2 Rh (Rh–N–Rh 180°).", "The LaN in the mixture lies 12 meV per atom below a measured form, which is in space group Fm-3m (COD 1537959).", "The relaxed crystal is itself among the listed phases, one built by analogy with a form of La₂RuN₃.", "No lower state came from starting with parallel or opposed spins."]}, "run_times": {"relaxation_and_ground_state": ["The learned potential PET-MAD, first guess at the structure, which DFT may not use (6 atoms): 9 s on 4 vCPUs (Intel Xeon).", "r²SCAN single point, 10 runs: from 6 s (6 atoms, 480 k-points, light settings) to 19 s (6 atoms, 1,125 k-points) on 4 vCPUs (AMD EPYC), summing to 1.7 min.", "r²SCAN single point, 3 runs (12 atoms, spin-polarised, light settings): from 6 s to 11 s (both of those: 240 k-points) on 16 vCPUs (AMD EPYC), summing to 28 s.", "r²SCAN relaxation (6 atoms, 392 k-points, 6 steps): 16 s on 4 vCPUs (AMD EPYC).", "r²SCAN relaxation (6 atoms, 1,125 k-points, 5 steps): 11 s on 16 vCPUs (AMD EPYC).", "r²SCAN single point with band energies (6 atoms, 512 k-points, bands at 391 k-points): 9 s on 16 vCPUs (AMD EPYC).", "Together these used 21 vCPU-minutes."]}}